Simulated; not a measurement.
{"formula": "Na2Cd2F7", "space_group": "Cmmm", "property": "relaxed structure and formation energy", "method": {"name": "r²SCAN", "program": "dft", "known_error": "On oxides and halides in our tests, it missed measured formation enthalpies by 0.07 eV per atom and volumes by 1% on average. Its competing phases and elements may have used any of our builds. Put on one zero, their energies agreed within 0.13 meV per atom in nine of ten, but about one magnetic run in fifty ended in another state."}, "notes": ["A learned potential took the relaxation's first steps, and DFT finished it. No distortion of lower symmetry was looked for, except any that an order of spins or orbitals brings, so the crystal may be unstable against one.", "The hull is built from a list of measured and predicted phases of these elements, in the same method. Most of those were relaxed by a learned potential and then loosely by DFT, which in a few left the potential's cell as it was.", "The states at the Fermi level are averaged over about 0.1 eV.", "A label such as F1 counts that element's sites, in the structure's order.", "The formation energy is relative to bcc Na, hcp Cd and F₂ molecules.", "Our list of phases has no other structure of this formula, so none was compared.", "r²SCAN can give a metal moments that are too large, or that the real one lacks, and can choose the wrong order."], "caution": "Some of these results are doubtful; see the notes after them.", "structure": {"cell": {"a": 7.189, "b": 7.913, "c": 5.517}, "sites": [["Na", "4g", 0.2347, 0, 0], ["Cd", "4j", 0, 0.2268, 0.5], ["F", "2c", 0.5, 0, 0.5], ["F", "4k", 0, 0, 0.2601], ["F", "8m", 0.25, 0.25, 0.2515]], "relaxed_in": "r²SCAN", "before_relaxation": {"source": "a calculated one from the Alexandria database", "space_group": "Cmmm", "cell": {"a": 7.378, "b": 8.055, "c": 5.606}, "sites": [["Na", "4g", 0.2327, 0, 0], ["Cd", "4j", 0, 0.2276, 0.5], ["F", "2c", 0.5, 0, 0.5], ["F", "4k", 0, 0, 0.2602], ["F", "8m", 0.25, 0.25, 0.2497]]}}, "values": {"formation_energy_eV_per_atom": -2.358, "energy_above_hull_meV_per_atom": 81, "cohesive_energy_eV_per_atom": 3.31, "band_gap_eV": 0.0, "states_at_fermi_level_per_eV_per_atom": 0.67, "unenhanced_sommerfeld_coefficient_mJ_per_K2_per_mol_of_atoms": 1.58, "density_g_per_cm3": 4.27, "volume_Å3_per_atom": 14.26, "magnetic_order": "ferromagnetic", "kind_of_order_is_decided_in_this_method": false, "net_moment_μB_per_formula_unit": 1.0, "dimensions_of_bonding": 3, "is_polar": false, "nearest_neighbours_Å": {"Cd–F": 2.16, "Na–F": 2.21}, "neighbours": {"Na": "6 F (2 at 2.21 and 4 at 2.42 Å)", "Cd": "7 F (1 at 2.16, 2 at 2.23 and 4 at 2.27 Å)", "F1": "2 Cd at 2.16 Å (180° apart)", "F2": "2 Na at 2.21 Å and 2 Cd at 2.23 Å", "F3": "2 Cd at 2.27 Å and 2 Na at 2.42 Å"}, "shortest_distances_of_other_pairs_Å": {"Na–Na": 3.37, "Cd–Cd": 3.59, "Na–Cd": 3.7}, "lowest_mixture_of_other_formulas": [{"formula": "CdF2", "space_group": "Fm-3m", "share_of_atoms": 0.545, "formation_energy_eV_per_atom": -2.495, "structure_is_from": "the Materials Project"}, {"formula": "NaF", "space_group": "Fm-3m", "share_of_atoms": 0.364, "formation_energy_eV_per_atom": -2.951, "structure_is_from": "the Materials Project"}, {"formula": "F2", "space_group": "C2/c", "share_of_atoms": 0.091, "formation_energy_eV_per_atom": -0.048, "structure_is_from": "the Materials Project"}], "energy_above_that_mixture_meV_per_atom": 81}, "notes_on_the_results": {"notes": ["A rougher run with slight opposed spins ended close enough in energy to parallel spins that those may not be the lowest, so the kind of order isn't decided.", "Through its 6 F, Na shares edges with 3 Na and 4 Cd, and corners with 4 Cd. Through its 7 F, Cd shares edges with 4 Na and 3 Cd, and corners with 4 Na and 1 Cd.", "The crystal's carriers and moments are those of holes in its anions' p bands. A functional without exact exchange spreads such holes too far, and so can a hybrid on the same symmetric structure. A real crystal would probably trap them, on single anions or in bonds between two, and not be a magnetic metal."]}, "run_times": {"relaxation_and_ground_state": ["The learned potential PET-MAD, first guess at the structure, which DFT may not use (11 atoms): 14 s on 4 vCPUs (AMD EPYC).", "r²SCAN single point, 8 runs (11 atoms): from 8 s (128 k-points, light settings) to 41 s (128 k-points, spin-polarised, light settings) on 4 vCPUs (Intel Xeon), summing to 2.7 min.", "r²SCAN single point, 5 runs (spin-polarised): from 7 s (22 atoms, 4×4×4 k-mesh, light settings) to 21 s (11 atoms, 600 k-points) on 16 vCPUs (Intel Xeon), summing to 62 s.", "r²SCAN relaxation, 3 runs (11 atoms): from 10 s (240 k-points, 5 steps) to 22 s (600 k-points, 5 steps) on 16 vCPUs (Intel Xeon), summing to 47 s.", "r²SCAN single point with band energies, 2 runs (11 atoms, 600 k-points, spin-polarised): 15 s (bands at 15 k-points) and 17 s (bands at 231 k-points) on 16 vCPUs (Intel Xeon).", "Together these used 49 vCPU-minutes."]}}